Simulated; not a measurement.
{"title": "Selective deposition: binding and first reactions of Mo(cht)(CO)₃ [tricarbonyl(cycloheptatriene)molybdenum] on bare W(110)", "notation": "A star marks what is bound to the surface. cht is cycloheptatriene and CO is carbonyl.", "series": [{"series": "Selective deposition: Mo(cht)(CO)₃ [tricarbonyl(cycloheptatriene)molybdenum] on each surface", "what_changes": "the surface"}, {"series": "Selective deposition: each precursor on bare W(110)", "what_changes": "the precursor"}], "method": {"slab": "The slab was cut from the bulk crystal, with 4 atomic layers. The lowest 2 are held at the bulk's places. For this record DFT relaxed all but the 32 held atoms of the slab's 64 (W₆₄), in a periodic cell of 10.95 by 10.95 Å at 109° (1.13 nm²) that is 27.5 Å high.", "dft": "Plane-wave PAW DFT, with a cutoff of 540 eV (around which the plane waves fade out), a 3×3 mesh of k-points centred on Γ, Gaussian smearing of 0.2 eV and a dipole correction. Each gas is one molecule in a box, at the same cutoff. Structures were converged on r²SCAN+rVV10's own forces, to 0.03 eV/Å unless a doubt says otherwise, by our optimiser, in which a learned potential only chooses the next point. Each energy is then a single point with a search for lower electronic states, magnetic ones included. The values in optB88-vdW, rev-vdW-DF2 and RPBE are such single points on r²SCAN+rVV10's structures, and not those methods' own minima or saddles. RPBE has no dispersion term, so can put a state that dispersion binds, as it does a large adsorbed molecule, far too high.", "search_for_poses": "Poses of the whole molecule were proposed by the learned potential PET-MAD-S 1.6.0 and another learned potential, from 240 starts and by brief heating. DFT relaxed 7 of the lowest. The bound state is the lowest that stayed whole, of those and of the reactions' own starts, and a lower one may exist.", "search_for_reactions": "The sorts of reaction were chosen by rule, from the molecule's groups and the face's sites. Each was searched with the potential PET-MAD (PET-MAD-S 1.6, learned from r²SCAN without spin), with D3(BJ) added, from many docked starts at a few sites of each kind and from the lowest poses, by climbing from half-made bonds and by driving them. DFT followed the likeliest paths of the likeliest sorts, going by their tops and by how firmly their products are held. A product is its own path's, where one was joined, and a lower one may lie at another site. A saddle has a negative curvature in DFT, and was followed down on both sides. No barrier was searched for between the gas, the bound state and a path's own start. A lower path, or another reaction altogether, may exist.", "warnings": "The optimiser's points go through the program's interface for dynamics, which can warn of a trajectory's energy whenever the search jumps to an unrelated structure. A real change of electronic state at a given structure shows against its single point, and is then listed as a doubt.", "states": "All of these are r²SCAN+rVV10's, unless a key names another method. An atom's number is its place in the cell, and a bonded neighbour is any atom within about 1.3 times the sum of the covalent radii, which at a saddle can be a mere contact. Energies count from the surface before the step, with any arriving gas far away. An imaginary wavenumber is from DFT's curvature along a direction that the optimiser's model gave, so its size is a lower limit. Where a molecule has no bound empty level, its LUMO is a state of its box. A d band's centre is taken from 10 eV below the Fermi level to 5 eV above. The dipole is the whole cell's, and is positive where its positive end is on top. Lists of vibrations hold the other atoms still, and so can give a smaller imaginary one. Positions are those of the molecule and the atoms that hold it, with the vacuum along +z."}, "known_errors": ["This method's transition states missed our check against measurements: r²SCAN+rVV10 put 18 of 19, mostly of small molecules on silicon and metals, lower against the gas than experiments do, and was off by 0.38 eV on average (76% of their mean size, or 3.7 decades in a rate at 250 °C), and rev-vdW-DF2 by 0.30 eV (59%). A second check judged r²SCAN+rVV10's mean errors by pass marks that we fixed beforehand. Its measurements are mostly of small molecules, and its desorptions mostly of weakly bound ones, near 200 K. The 55 free-energy barriers to desorption from metals were 22% off, mostly too high, which passes, but is no better than guessing one value for all (rev-vdW-DF2 was 30% off, mostly too low, and misses). Without Au and Ag r²SCAN+rVV10's error is 32%, which would miss. The 31 on bare oxides and graphite were 18% off, which passes (rev-vdW-DF2 was 29% off, and misses). The 20 prefactors of desorption were 1.5 decades off, mostly too high, which only just passes, but is no better than guessing one value for all. The 16 free-energy barriers to a first reaction on metals were 26% off, mostly too low, which misses (rev-vdW-DF2 was 26% off, mostly too low, and misses). The 14 free-energy barriers to a layer's decomposition on metals were 51% off, mostly too high, which misses, and is no better than guessing one value for all (rev-vdW-DF2 was 50% off, and misses). The worst was four times too high, in a perfect layer that left its fragments no free site, and 3 more layers gave no value. The 10 chances that a precursor reacts at a collision were 4.2 decades off, too high in 8, which misses, and is no better than guessing one value for all (rev-vdW-DF2 was 4.0 decades off, too high in 8, and misses). About half of those references are our estimates from the dose that saturates a face, whereas the calculation is for its best site. The 12 chances that H₂ or CH₄ reacts at a collision with a metal were 1.6 decades off, too high in 12, which passes (rev-vdW-DF2 was 1.0 decades off, too high in 10, and passes). The 43 full layers' densities were 27% off, which misses. On metals the outcome was right for 42 of 43 molecules that react on heating, and 18 of 27 that leave whole, which misses. Another 5 of its slowest cases hadn't ended. No rate was checked for a precursor of Mo, Ru or Hf, on a native oxide, or for any precursor on a layer.", "In r²SCAN+rVV10, 39 bound states moved by 0.02 eV on average (1% of the binding), and by 0.2 eV at most. The tops of 34 fastest reactions moved by 0.11 eV (11% of the barrier): four were lower by 0.1 to 0.5 eV, and three were higher, the worst by 0.8 and 1.2 eV. Once a slower reaction's top fell by 0.5 eV, which made it the fastest. Both searches share their potentials and their rules for sites, so they can miss the same path.", "Outside the rates, energies are electronic ones, extrapolated to no smearing, with no zero-point, thermal or entropy terms and no spin–orbit coupling. They hold for this slab and coverage, and the slab's size wasn't varied for this case.", "The face is one ideal slab, without steps, defects or impurities other than any that its description names, and it carries one such molecule in each cell.", "These are calculated steps on ideal slabs, and no forecast of whether or where a film grows, even where the methods agree. A rule that we built on such steps called 22 of 50 published cases of selective deposition rightly (44%), where always saying “no selectivity” gets 25."], "doubts": ["Some of these results are doubtful; see the notes after them."], "binding": {"value": {"quantity": "adsorption energy, which is negative where it binds. With its sign turned it's the barrier to desorption, if none lies in the way of adsorption", "eV": {"r²SCAN+rVV10": -6.57, "optB88-vdW": -5.32, "rev-vdW-DF2": -5.75, "RPBE": -2.81}, "agreement": "The slab's 3 methods with dispersion agree on the sign, and span 1.25 eV, or 19% of r²SCAN+rVV10's value. RPBE, without dispersion, has the same sign as r²SCAN+rVV10."}, "relaxed_poses_above_the_lowest_in_r²SCAN+rVV10_eV": "0.00, 0.00, 0.47 (it reacted), 0.49, 0.49, 0.53, 0.63. These are the relaxations' own energies, before any search for a lower magnetic state.", "held_by": "4 bonds between its Mo and the face's W, 9 bonds between its C and the face's W and 3 bonds between its O and the face's W", "shortest_distances_Å": {"its Mo to the face's W": 2.71, "its C to the face's W": 2.13, "its O to the face's W": 2.07}, "its_most_stretched_bond": "Mo–C, by 55%", "states": {"the surface alone": {"bonded_neighbours_Å": {"W50": "10 W at 2.68 to 3.16", "W62": "10 W at 2.68 to 3.16"}, "bader_charges_e": {"W50": -0.06, "W62": -0.06}, "work_function_eV": 4.99, "d_band_centres_from_the_fermi_level_eV": {"W50": -0.2, "W62": -0.2}, "dipole_e_Å": 0.06}, "the free molecule": {"bonded_neighbours_Å": {"Mo65": "9 C at 1.97 to 2.45", "C85": "O86 1.15, Mo65 1.98"}, "bader_charges_e": {"Mo65": 1.34, "C85": 0.86}, "homo_lumo_gap_eV": {"r²SCAN+rVV10": 2.43}}, "the bound molecule": {"bonded_neighbours_Å": {"W50": "C85 2.20, 10 W at 2.68 to 3.30, Mo65 2.71", "W62": "C85 2.13, C83 2.50, 10 W at 2.65 to 3.31, Mo65 2.92", "Mo65": "C81 2.00, C83 2.09, C85 2.15, C68 2.28, C69 2.31, C67 2.51, C70 2.68, W50 2.71, W61 2.79, W62 2.92, W49 3.30", "C85": "O86 1.40, W62 2.13, W50 2.20, W51 2.25, Mo65 2.15"}, "bader_charges_e": {"W50": 0.3, "W62": 0.34, "Mo65": 1.12, "C85": -0.46, "sum over the atoms from the gas": -2.95}, "work_function_eV": 4.11, "dipole_e_Å": 0.61}}, "vibrations": {"method": "r²SCAN+rVV10, harmonic, with imaginary wavenumbers written as negative", "moving_atoms": "C10H8MoO3", "zero_point_energy_less_the_reactants_eV": -0.18, "wavenumbers_per_cm": [3161, 3148, 3122, 3073, 2926, 2711, 2682, 2516, 2036, 1492, 1480, 1469, 1440, 1388, 1367, 1305, 1261, 1220, 1206, 1202, 1189, 1185, 1085, 1050, 975, 963, 959, 949, 926, 901, 868, 851, 815, 797, 765, 728, 624, 598, 548, 535, 499, 483, 457, 451, 444, 425, 420, 406, 395, 386, 369, 328, 294, 279, 246, 230, 213, 180, 169, 162, 160, 134, 115, 74, 64, 58]}, "positions_Å": "W49 3.63 5.18 12.80; W50 2.79 7.80 12.72; W51 1.87 10.36 12.70; W53 6.39 5.15 12.63; W57 -1.85 5.14 12.77; W61 0.92 5.09 12.64; W62 -0.08 7.68 12.61; W63 -0.89 10.33 12.76; Mo65 1.53 6.69 14.84; C66 5.05 6.68 15.41; C67 3.74 7.28 15.85; C68 2.84 6.62 16.70; C69 2.39 5.29 16.46; C70 2.85 4.43 15.43; C71 4.13 4.29 14.77; C72 5.08 5.40 14.59; H73 5.62 7.48 14.88; H74 5.67 6.53 16.31; H75 3.82 8.35 16.01; H76 2.38 7.17 17.52; H77 1.61 4.89 17.11; H78 2.25 3.52 15.35; H79 4.59 3.28 14.89; H80 6.13 4.97 14.65; C81 0.18 7.44 16.12; O82 -0.63 7.87 16.81; C83 -0.28 5.81 14.26; O84 -1.43 5.47 14.77; C85 1.22 8.64 14.01; O86 0.69 9.89 14.36"}, "reactions": [{"sort": "scission of one of its C–H bonds", "equation": "Mo(cht)(CO)₃ → C₁₀H₇MoO₃* + H*, by C–H scission", "reacting_bonds": {"where_the_path's_search_began": "at a C bonded to two C, one H and one Mo, with the molecule's H brought to a W atom bonded to ten W, and its C to a W atom bonded to ten W", "bonds_to_break": ["C70–H78"], "pairs_that_the_search_drew_together": ["H78–W64", "C70–W49"]}, "outcome": "One saddle was found on the path. The product has a lower form, which a learned potential found and DFT relaxed, and the way to it wasn't calculated. The reaction energy is that form's.", "values": [{"quantity": "barrier, from the bound molecule to the highest saddle", "eV": {"r²SCAN+rVV10": 0.46, "optB88-vdW": 0.61, "rev-vdW-DF2": 0.5, "RPBE": 0.56}, "agreement": "The slab's 3 methods with dispersion span 0.15 eV, or 33% of r²SCAN+rVV10's value."}, {"quantity": "energy of the highest saddle, from the reactants apart", "eV": {"r²SCAN+rVV10": -6.11, "optB88-vdW": -4.71, "rev-vdW-DF2": -5.25, "RPBE": -2.25}, "agreement": "The slab's 3 methods with dispersion agree on the sign, and span 1.40 eV, or 23% of r²SCAN+rVV10's value. RPBE, without dispersion, has the same sign as r²SCAN+rVV10."}, {"quantity": "reaction energy with all the products on the surface, from the reactants apart", "eV": {"r²SCAN+rVV10": -7.28, "optB88-vdW": -5.76, "rev-vdW-DF2": -6.3, "RPBE": -3.22}, "agreement": "The slab's 3 methods with dispersion agree on the sign, and span 1.52 eV, or 21% of r²SCAN+rVV10's value. RPBE, without dispersion, has the same sign as r²SCAN+rVV10."}], "notes": ["In the potential, 1 of the 22 paths that were found reached the product with no saddle."], "states": [{"state": "the path's start", "is": "a minimum", "energy_eV": -6.57, "lengths_Å": {"C70–H78": 1.09, "H78–W64": 2.96, "C70–W49": 2.84}, "bonded_neighbours_Å": {"W49": "C71 2.21, C72 2.31, 10 W at 2.69 to 3.21, Mo65 3.30", "W64": "10 W at 2.62 to 3.21", "C70": "H78 1.09, C69 1.42, C71 1.46, Mo65 2.68", "H78": "C70 1.09"}, "bader_charges_e": {"W49": 0.35, "W64": -0.05, "C70": -0.13, "H78": 0.03, "sum over the atoms from the gas": -2.95}, "work_function_eV": 4.11, "dipole_e_Å": 0.61, "other_bonds_since_the_reactants": "W49–Mo65, W49–C71, W49–C72, W50–Mo65, W50–C85, W51–C85, W51–O86, W53–C72 and 9 more formed, and Mo65–C71 and Mo65–C72 parted"}, {"state": "the saddle", "is": "a saddle", "energy_eV": -6.11, "lengths_Å": {"C70–H78": 1.54, "H78–W64": 1.82, "C70–W49": 2.52}, "imaginary_wavenumber_per_cm": 1040, "bonded_neighbours_Å": {"W49": "C71 2.17, C72 2.25, C70 2.52, 10 W at 2.70 to 3.19, Mo65 3.35", "W64": "H78 1.82, C70 2.25, 10 W at 2.68 to 3.19", "C70": "C69 1.46, C71 1.48, W64 2.25, W49 2.52, W61 2.67", "H78": "W64 1.82"}, "bader_charges_e": {"W49": 0.4, "W64": 0.24, "C70": -0.41, "H78": -0.14, "sum over the atoms from the gas": -3.43}, "work_function_eV": 4.28, "dipole_e_Å": 0.5, "other_bonds_since_the_reactants": "W49–Mo65, W49–C71, W49–C72, W50–Mo65, W50–C85, W51–C85, W51–O86, W52–C71 and 11 more formed, and Mo65–C70, Mo65–C71 and Mo65–C72 parted"}, {"state": "the path's end", "is": "a minimum", "energy_eV": -7.15, "lengths_Å": {"C70–H78": 2.71, "H78–W64": 1.89, "C70–W49": 2.47}, "bonded_neighbours_Å": {"W49": "C71 2.15, C72 2.24, C70 2.47, 10 W at 2.69 to 3.25, Mo65 3.35", "W64": "H78 1.89, C70 2.22, 10 W at 2.69 to 3.25", "C70": "C69 1.45, C71 1.49, W64 2.22, W49 2.47, W61 2.53", "H78": "W63 1.86, W64 1.89"}, "bader_charges_e": {"W49": 0.44, "W64": 0.47, "C70": -0.54, "H78": -0.44, "sum over the atoms from the gas": -3.86}, "work_function_eV": 4.33, "dipole_e_Å": 0.46, "other_bonds_since_the_reactants": "W49–Mo65, W49–C71, W49–C72, W50–Mo65, W50–C85, W51–C85, W51–O86, W52–C71 and 13 more formed, and Mo65–C70, Mo65–C71 and Mo65–C72 parted"}, {"state": "the settled product", "bonded_neighbours_Å": {"W49": "C71 2.16, C72 2.25, C70 2.52, 10 W at 2.69 to 3.21, Mo65 3.40", "W64": "C70 2.19, 10 W at 2.68 to 3.21", "C70": "C69 1.45, C71 1.48, W64 2.19, W49 2.52, W61 2.56", "H78": "W59 1.92, W63 2.03, W58 2.06"}, "bader_charges_e": {"W49": 0.41, "W64": 0.28, "C70": -0.53, "H78": -0.48}, "work_function_eV": 4.33, "dipole_e_Å": 0.46}], "vibrations_at_its_top": {"method": "r²SCAN+rVV10, harmonic, with imaginary wavenumbers written as negative", "moving_atoms": "C10H8MoO3", "zero_point_energy_less_the_reactants_eV": -0.34, "wavenumbers_per_cm": [3140, 3125, 3095, 3005, 2915, 2639, 2467, 2038, 1707, 1475, 1450, 1441, 1390, 1350, 1292, 1281, 1234, 1216, 1178, 1163, 1159, 1080, 1053, 1009, 990, 972, 946, 917, 899, 847, 835, 802, 770, 735, 704, 628, 599, 570, 528, 485, 472, 443, 442, 432, 415, 400, 396, 392, 376, 374, 359, 333, 294, 283, 246, 217, 214, 199, 179, 161, 154, 123, 107, 68, 60, -1043]}, "positions_Å": {"the saddle": "W49 3.66 5.19 12.77; W50 2.79 7.80 12.72; W51 1.87 10.35 12.68; W52 4.65 2.60 12.60; W53 6.35 5.17 12.68; W57 -1.84 5.12 12.77; W61 0.93 5.10 12.70; W62 -0.09 7.68 12.64; W63 2.75 0.02 12.75; W64 1.82 2.58 12.72; Mo65 1.48 6.68 14.84; C66 4.57 5.97 15.86; C67 3.17 6.24 16.36; C68 2.12 5.29 16.55; C69 1.66 4.36 15.60; C70 2.43 3.81 14.50; C71 3.91 3.84 14.46; C72 4.78 5.01 14.71; H73 5.04 6.93 15.61; H74 5.15 5.58 16.72; H75 3.19 6.99 17.15; H76 1.46 5.43 17.41; H77 0.69 3.90 15.79; H78 2.28 2.28 14.45; H79 4.40 2.82 14.62; H80 5.84 4.65 14.75; C81 0.31 7.56 16.23; O82 -0.39 8.09 16.96; C83 -0.44 6.13 14.18; O84 -1.52 5.61 14.75; C85 1.33 8.64 14.07; O86 0.69 9.84 14.35", "the settled product": "W49 3.64 5.22 12.77; W50 2.80 7.83 12.73; W51 1.87 10.36 12.67; W52 4.62 2.60 12.60; W53 6.33 5.15 12.66; W57 -1.83 5.10 12.66; W58 -2.75 7.70 12.75; W59 0.06 -0.02 12.66; W61 0.87 5.09 12.77; W62 0.01 7.75 12.54; W63 2.77 0.03 12.74; W64 1.81 2.58 12.74; Mo65 1.39 6.73 14.83; C66 4.47 5.97 15.88; C67 3.07 6.24 16.36; C68 2.00 5.30 16.51; C69 1.56 4.38 15.54; C70 2.34 3.84 14.44; C71 3.82 3.85 14.44; C72 4.70 5.00 14.74; H73 4.95 6.92 15.64; H74 5.03 5.57 16.75; H75 3.08 6.97 17.16; H76 1.34 5.42 17.37; H77 0.59 3.92 15.70; H78 1.31 -0.91 13.81; H79 4.30 2.82 14.59; H80 5.76 4.64 14.78; C81 0.21 7.60 16.20; O82 -0.51 8.14 16.91; C83 -0.53 6.31 14.01; O84 -1.85 6.34 14.38; C85 1.34 8.68 14.10; O86 0.74 9.89 14.38"}}, {"sort": "scission of its Mo–CO bond", "equation": "Mo(cht)(CO)₃ → Mo(cht)(CO)₂* + CO*", "outcome": "DFT joined no sound path from the reactants to the product. A further search near the proposed top found a saddle. The product has a lower form, which a learned potential found and DFT relaxed, and the way to it wasn't calculated. The reaction energy is that form's.", "values": [{"quantity": "barrier, from the bound molecule to the highest saddle", "eV": {"r²SCAN+rVV10": 0.5, "optB88-vdW": 0.5, "rev-vdW-DF2": 0.53, "RPBE": 0.48}, "agreement": "The slab's 3 methods with dispersion span 0.03 eV, or 6% of r²SCAN+rVV10's value."}, {"quantity": "energy of the highest saddle, from the reactants apart", "eV": {"r²SCAN+rVV10": -6.07, "optB88-vdW": -4.82, "rev-vdW-DF2": -5.22, "RPBE": -2.33}, "agreement": "The slab's 3 methods with dispersion agree on the sign, and span 1.25 eV, or 21% of r²SCAN+rVV10's value. RPBE, without dispersion, has the same sign as r²SCAN+rVV10."}, {"quantity": "reaction energy with all the products on the surface, from the reactants apart", "eV": {"r²SCAN+rVV10": -6.89, "optB88-vdW": -5.63, "rev-vdW-DF2": -5.97, "RPBE": -3.26}, "agreement": "The slab's 3 methods with dispersion agree on the sign, and span 1.26 eV, or 18% of r²SCAN+rVV10's value. RPBE, without dispersion, has the same sign as r²SCAN+rVV10."}], "states": [{"state": "the saddle", "lengths_Å": {"Mo65–C83": 2.84, "Mo65–W50": 2.69, "C83–W61": 1.96}, "imaginary_wavenumber_per_cm": 85, "bonded_neighbours_Å": {"W50": "C85 2.19, 10 W at 2.69 to 3.27, Mo65 2.69", "W61": "C83 1.96, 10 W at 2.69 to 3.27, Mo65 2.71", "Mo65": "C81 2.00, C85 2.09, C68 2.26, C69 2.32, C67 2.35, C70 2.65, W50 2.69, W61 2.71, W62 2.98, W49 3.22", "C83": "O84 1.24, W61 1.96, W57 2.29, W60 2.61"}, "bader_charges_e": {"W50": 0.3, "W61": 0.3, "Mo65": 1.05, "C83": 0.13}, "work_function_eV": 4.21, "dipole_e_Å": 0.54}, {"state": "the settled product", "bonded_neighbours_Å": {"W51": "C85 2.13, 10 W at 2.69 to 3.21, Mo65 3.09", "Mo65": "8 C at 2.15 to 2.46, W55 2.58, W50 2.78, W54 3.07, W51 3.09", "C81": "O82 1.26, W63 1.99, W52 2.21, W64 2.69"}, "bader_charges_e": {"W51": 0.45, "Mo65": 1.06, "C81": 0.03}, "work_function_eV": 4.14, "dipole_e_Å": 0.58}]}], "other_sorts_that_were_searched": [{"sort": "scission of its Mo–cht bond", "equation": "Mo(cht)(CO)₃ → Mo(CO)₃* + cht*", "outcome": "The potential ranked it behind those above, so DFT didn't follow it."}], "rates": {"about": "Rates are by transition-state theory, from each named method's energies on r²SCAN+rVV10's structures, with a value for each temperature. The spread is the range of the methods' logarithms. rev-vdW-DF2 and optB88-vdW are close kin, so their agreement shows little. Gases are ideal, with their translation, rigid rotation, symmetry number and spin. Calculated vibrations are r²SCAN+rVV10's harmonic ones, of the whole molecule and of the surface's light atoms that it engages. A small imaginary one counts as real, and any under 50 cm⁻¹ is raised to that. Estimated vibrations come from a rule of ours, which turns a gas's rigid motions into soft vibrations and is fitted to calculated ones, so their prefactors are only typical ones. On 919 calculated states, most of them outside that fit, it misses the free energy's thermal part by 12% on average (about 13-fold in a rate at 280 °C), and by far more with bulky ligands, so it's shifted to match a like calculated state where there is one. Every site is taken to cover 0.2 nm², to match the calculated one, to ignore its neighbours and to trap each molecule that strikes it while it's empty. Desorption follows from that by detailed balance. “At once” marks a constant over kT/h, about 10¹³ s⁻¹, where this theory fails and no spread is given. A reaction's rate is how fast an unreacted site is converted for good, if that were its only reaction. A product can fall back until its by-product leaves, or until a further step uses it up, which is assumed to take a second. Only the time that a site spends unreacted is counted, so a rate can exceed that step's. An H atom that splits off an arriving molecule on a metal is assumed not to return. The rate includes the wait for a molecule, so it can't exceed the collisions, and methods that all reach that limit may still differ on the barrier. Tunnelling, other conformers and a weakly bound molecule's free gliding are left out, so the spread isn't the whole error. These are single steps on an ideal face, and not rates of growth.", "celsius": [150, 250, 350, 450], "gas_pressure_Pa": 10, "log10_collisions_with_a_site_per_second": [4.2, 4.1, 4.1, 4.1], "the_whole_molecule": {"vibrations": "calculated", "entropy_of_adsorption_J_per_mol_K_at_250_C_and_1_bar": -259, "desorption": {"log10_prefactor_per_second_at_250_C": 21.5, "arrhenius_activation_energy_eV_at_250_C": {"r²SCAN+rVV10": 6.7, "rev-vdW-DF2": 5.87, "optB88-vdW": 5.44}, "log10_rate_constant_per_second": {"r²SCAN+rVV10": [-58.3, -43.1, -32.7, -25.3], "rev-vdW-DF2": [-48.5, -35.1, -26.1, -19.6], "optB88-vdW": [-43.4, -31.0, -22.6, -16.6], "spread": [14.9, 12.1, 10.1, 8.7]}}, "log10_share_of_sites_taken_if_it_did_not_react": {"r²SCAN+rVV10": [0.0, 0.0, 0.0, 0.0], "rev-vdW-DF2": [0.0, 0.0, 0.0, 0.0], "optB88-vdW": [0.0, 0.0, 0.0, 0.0], "spread": [0.0, 0.0, 0.0, 0.0]}}, "reactions": [{"equation": "Mo(cht)(CO)₃ → C₁₀H₇MoO₃* + H*, by C–H scission", "vibrations": "calculated", "over_its_transition_state_from_the_bound_molecule": {"log10_prefactor_per_second_at_250_C": 12.9, "arrhenius_activation_energy_eV_at_250_C": {"r²SCAN+rVV10": 0.33, "rev-vdW-DF2": 0.37, "optB88-vdW": 0.48}, "log10_rate_constant_per_second": {"r²SCAN+rVV10": [9.0, 9.7, 10.3, 10.6], "rev-vdW-DF2": [8.5, 9.3, 9.9, 10.4], "optB88-vdW": [7.3, 8.3, 9.1, 9.6], "spread": [1.7, 1.4, 1.2, 1.0]}}, "log10_reverse_rate_constant_per_second": {"r²SCAN+rVV10": [-0.4, 2.3, 4.1, 5.4], "rev-vdW-DF2": [0.9, 3.4, 5.0, 6.2], "optB88-vdW": [1.0, 3.4, 5.1, 6.2], "spread": [1.4, 1.1, 1.0, 0.8]}, "log10_chance_that_a_colliding_molecule_reacts_before_it_leaves": {"r²SCAN+rVV10": [0.0, 0.0, 0.0, 0.0], "rev-vdW-DF2": [0.0, 0.0, 0.0, 0.0], "optB88-vdW": [0.0, 0.0, 0.0, 0.0], "spread": [0.0, 0.0, 0.0, 0.0]}, "log10_rate_per_site_per_second_if_it_were_the_only_reaction": {"r²SCAN+rVV10": [4.2, 4.1, 4.1, 4.1], "rev-vdW-DF2": [4.2, 4.1, 4.1, 4.1], "optB88-vdW": [4.2, 4.1, 4.1, 4.1], "spread": [0.0, 0.0, 0.0, 0.0]}}, {"equation": "Mo(cht)(CO)₃ → Mo(cht)(CO)₂* + CO*", "note": "By r²SCAN+rVV10 at 250 °C its product mostly falls back, so its rate rests on the assumed further step, and would be higher if that is quicker, as when its parts move apart on the metal or one of them desorbs.", "vibrations": "calculated and estimated", "over_its_transition_state_from_the_bound_molecule": {"log10_prefactor_per_second_at_250_C": 13.2, "log10_rate_constant_per_second": {"r²SCAN+rVV10": [7.2, 8.4, 9.1, 9.7], "rev-vdW-DF2": [6.9, 8.1, 8.9, 9.5], "optB88-vdW": [7.2, 8.3, 9.1, 9.7], "spread": [0.3, 0.3, 0.2, 0.2]}}, "log10_rate_per_site_per_second_if_it_were_the_only_reaction": {"r²SCAN+rVV10": [3.9, 3.2, 2.6, 2.2], "rev-vdW-DF2": [3.1, 2.4, 1.9, 1.5], "optB88-vdW": [3.9, 3.1, 2.6, 2.1], "spread": [0.8, 0.8, 0.7, 0.7]}}]}, "notes_on_the_results": {"doubts": ["The bound molecule has a bond far longer than in the gas (Mo–C, by 55%), so it's only loosely called whole. Its binding, and the barriers that count from it, are those of a molecule that has already opened or partly come apart."]}, "run_times": ["placing of the adsorbate's starts, by geometry alone: 4 s on 4 vCPUs (AMD EPYC).", "relaxations with a learned potential, and not DFT, 2 runs (86 atoms): 2 to 45 s each on one shared H100.", "anneals by molecular dynamics, and relaxations with a learned potential, and not DFT, 3 runs (86 atoms): 41 to 48 s each on one shared H100.", "search for poses with the learned potential PET-MAD-S 1.6.0 and D3 (86 atoms): 1,193 s on 16 vCPUs (AMD EPYC).", "r²SCAN+rVV10 relaxation, with the learned potential PET-MAD choosing the steps, 11 runs (64 to 86 atoms): 108 to 811 s each on 16 vCPUs (AMD EPYC).", "r²SCAN+rVV10 single point, with a search for lower electronic states, 9 runs (64 to 86 atoms): 536 to 2,365 s each on 16 vCPUs (AMD EPYC, Intel Xeon).", "r²SCAN+rVV10 relaxation of a molecule in the DFT code, with the learned potential PET-MAD choosing the steps (22 atoms): 38 s on 16 vCPUs (AMD EPYC).", "r²SCAN+rVV10 single point of a molecule in the DFT code, with a search for lower electronic states (22 atoms): 77 s on 16 vCPUs (AMD EPYC).", "search for the step's paths with the learned potential PET-MAD and D3(BJ), 3 runs (86 atoms): 1,756 to 5,462 s each on 16 vCPUs (AMD EPYC).", "r²SCAN+rVV10 search for saddles and their ends in the DFT code, with the learned potential PET-MAD choosing the steps, 2 runs (86 atoms): 5,171 to 31,866 s each on 16 vCPUs (AMD EPYC).", "search for the lowest product with the learned potential PET-MAD and D3(BJ) (86 atoms): 747 s on 16 vCPUs (AMD EPYC).", "r²SCAN+rVV10 search near a path's top in the DFT code, with the learned potential PET-MAD choosing the steps (86 atoms): 4,319 s on 16 vCPUs (Intel Xeon).", "rev-vdW-DF2 single point, with a search for lower electronic states, 6 runs (64 to 86 atoms): 257 to 1,078 s each on 16 vCPUs (AMD EPYC, Intel Xeon).", "optB88-vdW single point, with a search for lower electronic states, 6 runs (64 to 86 atoms): 468 to 1,067 s each on 16 vCPUs (AMD EPYC, Intel Xeon).", "RPBE single point, with a search for lower electronic states, 6 runs (64 to 86 atoms): 257 to 2,472 s each on 16 vCPUs (AMD EPYC, Intel Xeon).", "rev-vdW-DF2 single point of a molecule in the DFT code, with a search for lower electronic states (22 atoms): 23 s on 16 vCPUs (AMD EPYC).", "optB88-vdW single point of a molecule in the DFT code, with a search for lower electronic states (22 atoms): 21 s on 16 vCPUs (AMD EPYC).", "RPBE single point of a molecule in the DFT code, with a search for lower electronic states (22 atoms): 19 s on 16 vCPUs (AMD EPYC).", "rev-vdW-DF2 single points on 3 structures in the DFT code, with a search for lower electronic states (86 atoms): 1,705 s on 16 vCPUs (AMD EPYC).", "optB88-vdW single points on 3 structures in the DFT code, with a search for lower electronic states (86 atoms): 1,737 s on 16 vCPUs (AMD EPYC).", "RPBE single points on 3 structures in the DFT code, with a search for lower electronic states (86 atoms): 1,516 s on 16 vCPUs (AMD EPYC).", "r²SCAN+rVV10 force constants by finite differences in the DFT code, 9 runs (22 to 86 atoms): 824 to 13,517 s each on 16 vCPUs (AMD EPYC, Intel Xeon)."]}